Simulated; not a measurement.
{"formula": "YBi2O4F", "space_group": "P4/mmm", "property": "lattice thermal conductivity", "of": {"temperature_K": 300}, "method": {"name": "harmonic phonons by finite displacements in r²SCAN", "program": "Our DFT code for the forces and phonopy 4.13 for the interpolation, with our own scripts for the force constants and sums", "known_error": "In our tests of r²SCAN, 11 of 136 crystals with a measured structure had an imaginary mode, and in 7 crystals whose lowest mode was at 20i to 73i cm⁻¹, VASP's lay within 9 cm⁻¹ of it."}, "notes": ["The vibrations are calculated without spin–orbit coupling, which can shift them with such heavy atoms.", "The remaining notes are on the crystal's structure and ground state.", "The gap in r²SCAN is typically 20 to 30% too narrow, by our tests.", "With spin–orbit coupling a gap in r²SCAN is usually too narrow, so it needn't be nearer the real one than the gap without."], "caution": "Some of these results are doubtful; see the notes after them.", "values": {"conductivity_W_per_m_K": null}, "structure": {"cell": {"a": 3.803, "c": 8.534}, "sites": [["Y", "1a", 0, 0, 0], ["Bi", "2h", 0.5, 0.5, 0.2951], ["O", "4i", 0, 0.5, 0.163], ["F", "1b", 0, 0, 0.5]], "relaxed_in": "r²SCAN", "starting_structure": "a calculated one from the Open Quantum Materials Database"}, "ground_state": {"method": "r²SCAN", "program": "our DFT code", "energy_above_hull_meV_per_atom": 30, "magnetic_order": "none"}, "notes_on_the_results": {"notes": ["No conductivity was calculated, since the Boltzmann equation needs every phonon to be real.", "There are imaginary modes at 7 of the 7 wavevectors that were calculated. The lowest calculated mode is 84i cm⁻¹ at Z. It has 92% of its kinetic energy on F, and moves the atoms mostly perpendicular to c. F moves furthest. So the crystal would distort at 0 K, unless zero-point motion prevents it. Heat can make such a structure stable, which harmonic phonons can't show."]}, "run_times": {"this_property": ["Our DFT code, r²SCAN single point, 9 runs (8 atoms, 256 k-points): 10 to 27 s each on 4 vCPUs (AMD EPYC), summing to 3.2 min.", "Our DFT code, r²SCAN single point, 24 runs: from 9 s (16 atoms, 128 k-points) to 35 s (32 atoms, 64 k-points) on 16 vCPUs (AMD EPYC), summing to 7.5 min.", "Our DFT code, r²SCAN DFPT permittivity and Born charges with their ground state (8 atoms, 128 k-points, further k-points of its own for the field's response): 32 s on 4 vCPUs (AMD EPYC).", "phonopy, phonon spectrum and thermal properties from given force constants (8 atoms): 2 s on 4 vCPUs (AMD EPYC).", "phonopy, phonon density of states from given force constants (8 atoms): 2 s on 4 vCPUs (AMD EPYC).", "Together these used 2.2 vCPU-hours."]}}